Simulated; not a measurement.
{"formula": "Mg2P2O7", "space_group": "C2/m", "property": "orbital make-up of the electronic states", "method": {"name": "r²SCAN, with Löwdin's projections of the states", "program": "our DFT code", "known_error": "In our tests on 61 crystals, our DFT code and VASP agreed within 0.05 eV on a centre and 1 point on a share nine times in ten, but another choice of orbitals often changes a share by 10 to 60% of itself, and typically moves a centre by 0.1 eV, or by 0.3 for an early metal's d and 0.7 for a metal's p."}, "notes": ["Our DFT code projects the states on free atoms' orbitals, made orthogonal by Löwdin's method, and our own script averages over energy, so counts and shares are approximate.", "A shell's centre is the mean energy of the middle 80% of its filled states, over all its element's atoms, and its marks are the means around their 10% and 90% points. Its count includes its share of the bonds, so a formally empty shell has one too.", "What a shell has below the lowest energy that is counted, as in the 2s bands of N, O and F, is left out, so its count can be short.", "Energies are from the valence-band top, and states are counted down to −12 eV. A shell may have gaps between its marks, so its centre is a mean and needn't be a level. Weight in a distant band can pull a mark far out, and the centre too.", "The shares of the highest filled and the lowest empty state are means over any states that are degenerate with them. Those within 0.3 eV can differ, since a flatter band nearby can outweigh that state.", "The remaining notes are on the crystal's structure and ground state.", "The gap in r²SCAN is typically 20 to 30% too narrow, by our tests."], "caution": "Some of these results are doubtful; see the notes after them.", "structure": {"cell": {"a": 6.462, "b": 8.288, "c": 4.507, "beta": 103.67}, "sites": [["Mg", "4g", 0, 0.3121, 0], ["P", "4i", 0.2198, 0, 0.4065], ["O", "2c", 0, 0, 0.5], ["O", "4i", 0.3812, 0, 0.7131], ["O", "8j", 0.2264, 0.1524, 0.2203]], "relaxed_in": "r²SCAN", "starting_structure": "a calculated one from the Materials Project"}, "values": {"filled_shells": {"P 3p": {"electrons_per_atom": 1.1, "centre_eV": -5.45, "lower_mark_eV": -9.6, "upper_mark_eV": -2.6}, "O 2p": {"electrons_per_atom": 5.2, "centre_eV": -2.85, "lower_mark_eV": -6.6, "upper_mark_eV": -0.5}}, "shares_within_0.3_eV_of_the_valence_band_top_percent": {"O 2p": 99, "the rest": 1}, "shares_within_0.3_eV_of_the_conduction_band_bottom_percent": {"O 2p": 2, "P 3p": 1, "the rest": 97}, "shares_of_the_highest_filled_state_percent": {"O 2p": 99, "the rest": 1}, "shares_of_the_lowest_empty_state_percent": {"P 3p": 1, "O 2p": 1, "the rest": 99}}, "ground_state": {"method": "r²SCAN", "program": "our DFT code", "energy_above_hull_meV_per_atom": 0, "magnetic_order": "none"}, "notes_on_the_results": {"notes": ["The rest of the states lies in shells that aren't named, such as most elements' outer s, or in no orbital, as between the atoms. At the conduction-band bottom it is so large that the named shells are a poor description. Most metals' empty p shells aren't projected on, so their neighbours' counts and shares take in part of that weight."]}, "run_times": {"this_property": ["Our DFT code, r²SCAN single point with density of states (11 atoms, 150 k-points, 1,573-point k-mesh for the density of states): 8 s on 16 vCPUs (AMD EPYC)."]}}